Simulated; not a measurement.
{"formula": "BiPaMoO6", "space_group": "P-31c", "property": "relaxed structure and formation energy", "method": {"name": "r²SCAN", "program": "dft", "known_error": "On compounds of Pa to Cm in our tests, with or without rVV10, it missed over 50 measured formation enthalpies by 0.07 to 0.08 eV per atom and 147 volumes by 2.2% on average. Its competing phases and elements may have used any of our builds. Put on one zero, their energies agreed within 0.13 meV per atom in nine of ten, but about one magnetic run in fifty ended in another state."}, "notes": ["A learned potential took the relaxation's first steps, and DFT finished it. No distortion of lower symmetry was looked for, except any that an order of spins or orbitals brings, so the crystal may be unstable against one.", "The values with spin–orbit coupling rest on a further run, with no atom moved and the spins started along c. All the others leave it out. With Pa to Cm we haven't tested the coupling's effect on the formation energy against measurement, and it can differ much between functionals and between programs.", "The hull is built from a list of measured and predicted phases of these elements, in the same method. Most of those were relaxed by a learned potential and then loosely by DFT, which in a few left the potential's cell as it was.", "In our tests the cohesive energies of 22 transition metals missed by 0.4 eV per atom on average, and a compound carries its elements' errors in proportion.", "In our tests the cohesive energies of Th to Cm missed by up to 1 eV per atom.", "Without spin–orbit coupling, which lowers free atoms of Tl, Pb, Bi and Po, the cohesive energy is too high.", "Our list of phases has no other structure of this formula, so none was compared.", "Few compounds of Pa have been made, so a missing competing phase is likelier than usual.", "Protactinium has no stable isotope, so this crystal is radioactive.", "Its two gaps alone don't show whether spin–orbit coupling has inverted the bands.", "With spin–orbit coupling a gap in r²SCAN is usually too narrow, unless the bands are inverted, so it needn't be nearer the real one than the gap without.", "r²SCAN can choose the wrong magnetic order, or give one to a crystal that really has none."], "caution": "Some of these results are doubtful; see the notes after them.", "values": {"formation_energy_eV_per_atom": -2.425, "energy_above_hull_meV_per_atom": 174, "cohesive_energy_eV_per_atom": 5.91, "band_gap_eV": 0.32, "gap_is_direct": false, "least_direct_gap_eV": 0.38, "density_g_per_cm3": 7.98, "volume_Å3_per_atom": 14.61, "magnetic_order": "antiferromagnetic", "kind_of_order_is_decided_in_this_method": true, "net_moment_μB_per_formula_unit": 0.0, "formation_energy_with_spin_orbit_eV_per_atom": -2.383, "band_gap_with_spin_orbit_eV": 0.17, "dimensions_of_bonding": 3, "is_polar": false, "nearest_neighbours_Å": {"Mo–O": 2.03, "Pa–O": 2.19, "Bi–O": 2.39}, "neighbours": {"Bi": "6 O at 2.39 Å [BiO₆ octahedron]", "Pa": "6 O at 2.19 Å [PaO₆ octahedron, angles 77 to 97°]", "Mo": "6 O at 2.03 Å [MoO₆ octahedron, angles 85 to 93°]", "O": "1 Mo at 2.03 Å, 1 Pa at 2.19 Å and 1 Bi at 2.39 Å"}, "shortest_distances_of_other_pairs_Å": {"Pa–Mo": 3.21}, "lowest_mixture_of_other_formulas": [{"formula": "BiPaO4", "space_group": "R-3m", "share_of_atoms": 0.667, "formation_energy_eV_per_atom": -2.845, "structure_is_from": "our own calculations"}, {"formula": "MoO2", "space_group": "P2_1/c", "share_of_atoms": 0.333, "formation_energy_eV_per_atom": -2.11, "structure_is_from": "the Materials Project"}], "energy_above_that_mixture_meV_per_atom": 174}, "structure": {"cell": {"a": 5.562, "c": 9.816}, "sites": [["Bi", "2b", 0, 0, 0], ["Pa", "2c", "1/3", "2/3", 0.25], ["Mo", "2d", "2/3", "1/3", 0.25], ["O", "12i", 0.0214, 0.3658, 0.6374]], "relaxed_in": "r²SCAN", "before_relaxation": {"source": "a calculated one from the Alexandria database", "space_group": "P-31c", "cell": {"a": 5.644, "c": 9.867}, "sites": [["Bi", "2b", 0, 0, 0], ["Pa", "2c", "1/3", "2/3", 0.25], ["Mo", "2d", "2/3", "1/3", 0.25], ["O", "12i", 0.015, 0.3617, 0.6373]]}}, "notes_on_the_results": {"notes": ["Through its 6 O, Bi shares corners with 6 Pa and 6 Mo. Through its 6 O, Pa shares edges with 3 Mo, and corners with 6 Bi. Through its 6 O, Mo shares edges with 3 Pa, and corners with 6 Bi.", "The formation energy is relative to rhombohedral Bi, tetragonal Pa, bcc Mo and O₂ molecules.", "The band gap is indirect, from a point near k = (0.67, −0.33, 0.06) to M. The least direct gap lies at a point near k = (0.33, 0.33, 0.14). Here k is in the reciprocal axes of the conventional cell.", "Without a U, the gap in r²SCAN of a compound with moments on an open d shell can be several times too narrow."]}, "run_times": {"relaxation_and_ground_state": ["The learned potential PET-MAD, first guess at the structure, which DFT may not use (18 atoms): 11 s on 4 vCPUs (AMD EPYC).", "r²SCAN single point, 6 runs (18 atoms): from 13 s (75 k-points, light settings) to 36 s (48 k-points, spin-polarised) on 4 vCPUs, summing to 2.8 min.", "r²SCAN single point, 6 runs (spin-polarised): from 14 s to 47 s (both of those: 36 atoms, 48 k-points, light settings) on 16 vCPUs, summing to 2.9 min.", "r²SCAN relaxation (18 atoms, 196 k-points, spin-polarised, 5 steps): 37 s on 16 vCPUs (Intel Xeon).", "r²SCAN single point with band energies, 3 runs (18 atoms, 196 k-points, spin-polarised): from 16 s (bands at 12 k-points) to 51 s (bands at 31 k-points) on 16 vCPUs, summing to 95 s.", "r²SCAN single point with band energies (18 atoms, 48 k-points, bands at 11 k-points, spin-polarised): 32 s on 4 vCPUs (AMD EPYC).", "r²SCAN+SOC single point with band energies, 2 runs (18 atoms, 48 k-points): 51 s (bands at 11 k-points) and 53 s (with a search for the band edges over many further k-points) on 16 vCPUs (Intel Xeon).", "Together these used 2.1 vCPU-hours."]}}